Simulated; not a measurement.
{"series": "Loss of X from Ti(OtBu)X3 as a radical, in the gas", "what_changes": "the ligand X", "about": "These values are gathered from the members' own records, and the series may have further members that aren't given here. A pair of members is compared in the methods that have both. The methods disagree on it if two put it in opposite orders, each by more than any stated margin, and it's otherwise too close to tell if one is within that margin. Signs are counted likewise. A percentage is null where the mean size is within the margin. Agreement between methods doesn't show that they're right.", "quantities": [{"quantity": "the reaction's enthalpy at 298 K, in kJ/mol", "methods_and_checks": ["Single points, in Gaussian bases, on PBE0-D3(BJ) structures, with shared vibrational and spin–orbit terms. CCSD(T) is in a triple-zeta basis, with MP2's correction to quadruple zeta. A member may never have been made. The check that follows covers only the members that are marked as within it. On 30 measured transition metals' bond enthalpies (nearly all to F, Cl or methyl, and none of them to Zr or Hf), ωB97M-V is off by a mean of 18 kJ/mol (4.8%), and passes the marks that were set beforehand."], "members": [{"member": "TiCl3(OtBu) (X = Cl)", "note": "It's within the check.", "ωB97M-V": 373.0, "PBE0-D3(BJ)": 387.9, "r²SCAN-D4": 420.5, "ωB97M(2)": 395.9, "CCSD(T)": 392.5}, {"member": "Ti(NMe2)3(OtBu) (X = NMe2, dimethylamido)", "note": "ωB97M-V's reaction energy is 32 kJ/mol below CCSD(T)'s 351 (both electronic), so the main value is unsure.", "ωB97M-V": 308.3, "PBE0-D3(BJ)": 308.4, "r²SCAN-D4": 318.4, "ωB97M(2)": 333.1, "CCSD(T)": 340.5}, {"member": "Ti(OMe)3(OtBu) (X = OMe, methoxo)", "note": "ωB97M-V's reaction energy is 27 kJ/mol below CCSD(T)'s 414 (both electronic), so the main value is unsure.", "ωB97M-V": 373.3, "PBE0-D3(BJ)": 372.7, "r²SCAN-D4": 394.3, "ωB97M(2)": 392.9, "CCSD(T)": 400.1}], "agreement": {"margin": 4.0, "all methods": {"on_each_member's_sign": {"agree": 3, "disagree": 0}, "on_each_pair's_order": {"agree": 2, "disagree": 1}}, "PBE0-D3(BJ) against ωB97M-V": {"on_each_member's_sign": {"agree": 3, "disagree": 0}, "on_each_pair's_order": {"agree": 2, "disagree": 0, "too_close_to_tell": 1}, "mean_difference": 4.8, "mean_absolute_difference_as_percent_of_the_mean_size": 1.5, "mean_absolute_difference_in_changes_between_members_as_percent_of_their_mean_size": 23.8}, "r²SCAN-D4 against ωB97M-V": {"on_each_member's_sign": {"agree": 3, "disagree": 0}, "on_each_pair's_order": {"agree": 2, "disagree": 0, "too_close_to_tell": 1}, "mean_difference": 26.2, "mean_absolute_difference_as_percent_of_the_mean_size": 7.5, "mean_absolute_difference_in_changes_between_members_as_percent_of_their_mean_size": 57.5}, "ωB97M(2) against ωB97M-V": {"on_each_member's_sign": {"agree": 3, "disagree": 0}, "on_each_pair's_order": {"agree": 2, "disagree": 0, "too_close_to_tell": 1}, "mean_difference": 22.4, "mean_absolute_difference_as_percent_of_the_mean_size": 6.4, "mean_absolute_difference_in_changes_between_members_as_percent_of_their_mean_size": 8.0}, "CCSD(T) against ωB97M-V": {"on_each_member's_sign": {"agree": 3, "disagree": 0}, "on_each_pair's_order": {"agree": 2, "disagree": 0, "too_close_to_tell": 1}, "mean_difference": 26.2, "mean_absolute_difference_as_percent_of_the_mean_size": 7.4, "mean_absolute_difference_in_changes_between_members_as_percent_of_their_mean_size": 19.5}}}, {"quantity": "the length of the bond that breaks, in Å", "methods_and_checks": ["Relaxed in PBE0-D3(BJ), in the DFT code. On 33 measured gas-phase bond lengths, PBE0-D3(BJ) is off by a mean of 0.009 Å (0.5%), and passes the marks that were set beforehand."], "members": [{"member": "TiCl3(OtBu) (X = Cl)", "PBE0-D3(BJ)": 2.193}, {"member": "Ti(NMe2)3(OtBu) (X = NMe2, dimethylamido)", "PBE0-D3(BJ)": 1.899}, {"member": "Ti(OMe)3(OtBu) (X = OMe, methoxo)", "PBE0-D3(BJ)": 1.795}]}]}